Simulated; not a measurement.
{"formula": "PbSO4", "space_group": "Pnma", "property": "relaxed structure and ground state", "method": {"name": "vdW-DF-cx", "program": "VASP 6.6.1", "in_general": "The crystal is relaxed with density functional theory in VASP, a plane-wave PAW code, using vdW-DF-cx, a nonlocal van der Waals functional, with spin. DFT starts from a learned potential's guess (PET-MAD or PET-OMat) where that lies near the starting structure, and from the starting structure too where the guess goes far. A few collinear magnetic orders are tried wherever a moment survives, and the relaxation keeps the starting symmetry unless such an order lowers it. All this is at 0 K, for perfectly ordered crystals, without zero-point energy, spin–orbit coupling or a Hubbard U. VASP gives the energies, forces and stresses, and our own optimiser moves the atoms and the cell, with the stress corrected for the finite cutoff.", "caveats": ["Spin–orbit coupling, which is left out, may narrow this gap. In our tests on 186 insulators with lead, pooled over methods from PBE and r²SCAN to hybrids and G₀W₀, it took 0.3 eV off the gap in the median, and up to 1.4."]}, "structure": {"cell": {"a": 8.434, "b": 5.388, "c": 6.957}, "sites": [["Pb", "4c", 0.1866, 0.25, 0.1671], ["S", "4c", 0.0649, 0.25, 0.6837], ["O", "4c", 0.1991, 0.25, 0.5435], ["O", "4c", 0.4081, 0.25, 0.91], ["O", "8d", 0.0805, 0.0238, 0.8101]], "relaxed_in": "vdW-DF-cx", "starting_structure": "a measured one from the Crystallography Open Database", "before_relaxation": {"space_group": "Pnma", "cell": {"a": 8.48, "b": 5.398, "c": 6.958}, "sites": [["Pb", "4c", 0.1878, 0.25, 0.1672], ["S", "4c", 0.0638, 0.25, 0.6837], ["O", "4c", 0.1928, 0.25, 0.5474], ["O", "4c", 0.4079, 0.25, 0.9047], ["O", "8d", 0.0809, 0.0253, 0.809]]}}, "values": {"volume_Å3_per_atom": 13.17, "density_g_per_cm3": 6.37, "formation_energy_eV_per_atom": -1.51, "band_gap_eV": 4.16, "least_direct_gap_eV": 4.4, "magnetic_order": "none"}, "measured": ["Measured at an unlisted temperature: a = 8.480 Å, b = 5.398 Å and c = 6.958 Å (Antao, American Mineralogist, 2012; COD 9015524). The relaxed volume is 0.7% smaller. In the measured cell, the relaxed fractional coordinates put every atom within 0.06 Å of its measured place."], "notes_on_the_results": {"notes": ["Relaxed PbSO₄: space group Pnma, 24 atoms in the primitive cell, 13.17 Å³ per atom, 6.37 g/cm³", "Neighbours: Pb has 10 O at 2.59 to 2.99 Å [2 more O at 3.28 Å]. S has 4 O (1 at 1.47, 1 at 1.49 and 2 at 1.51 Å). O1 has 1 S at 1.49 Å and 3 Pb (1 at 2.62 and 2 at 2.99 Å). O2 has 1 S at 1.47 Å and 1 Pb at 2.59 Å (S–O–Pb 162°). O3 has 1 S at 1.51 Å and 3 Pb (1 at 2.65, 1 at 2.70 and 1 at 2.91 Å).", "Formation energy: −1.510 eV per atom, from fcc Pb (space group Fm-3m), orthorhombic S₈ (space group Fddd) and O₂ molecules.", "Magnetism: no moments survive from a start with parallel spins.", "Band gap (vdW-DF-cx): 4.16 eV, indirect, from a point near k = (0, 0.22, 0) to the zone-boundary point k = (0, 0.5, 0.5). The least direct gap is 4.40 eV, at the zone-boundary point k = (0, 0.5, 0.5). Spin–orbit coupling, which is left out, may narrow this gap. In our tests on 186 insulators with lead, pooled over methods from PBE and r²SCAN to hybrids and G₀W₀, it took 0.3 eV off the gap in the median, and up to 1.4. Here k is in the reciprocal axes of the conventional cell."]}, "run_times": {"this_calculation": ["VASP, vdW-DF-cx single point (24 atoms, 16 k-points, spin-polarised, light settings): 69 s on 32 vCPUs (AMD EPYC).", "The learned potential PET-OMat, finite-difference Hessian to precondition DFT's relaxation, 2 runs (24 atoms): 9 to 10 s each on 4 vCPUs (Intel Xeon).", "VASP, vdW-DF-cx relaxation, 2 runs (24 atoms): 6.1 min (16 k-points, 5 steps) and 6.7 min (72 k-points, 3 steps) on 32 vCPUs.", "VASP, vdW-DF-cx single point with band energies (24 atoms, 36 k-points, bands at 80 k-points): 5.2 min on 32 vCPUs (AMD EPYC).", "Together these used 10 vCPU-hours."]}}